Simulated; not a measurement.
{"formula": "BaCuCo2Cl8", "space_group": "P-1", "property": "magnetic ground state among collinear orders", "method": {"name": "r²SCAN+U+rVV10 (U = 2.3 eV on Co)", "program": "dft", "known_error": "On oxides and halides with a U in our tests, it told rightly whether a magnet has a net moment or is an antiferromagnet in 158 of 184, missed measured ordered moments by 0.3 μB on average, and gave an order to 10 of 11 that really have none. Its competing phases and elements may have used any of our builds. Put on one zero, their energies agreed within 0.13 meV per atom in nine of ten, but about one magnetic run in fifty ended in another state."}, "notes": ["The moments are spins alone, and a site's is that within a sphere whose radius is about 0.4 of its atom's shortest bond.", "A label such as Cl4 counts that element's sites, in the structure's order.", "r²SCAN binds monovalent Cu in halides too weakly against divalent Cu and the metal, by 0.3 to 0.5 eV for each Cu atom in our tests against measurement. So it makes the real CuCl, CuBr and CuI unstable, and halides with less Cu too stable."], "caution": "Some of these results are doubtful; see the notes after them.", "values": {"magnetic_order": "ferrimagnetic", "kind_of_order_is_decided_in_this_method": false, "net_moment_μB_per_formula_unit": 5.0, "magnetisation_T": 0.21, "site_moments_μB": {"Cu": -0.56, "Co": 2.55, "Cl4": 0.05, "Cl3": 0.05, "Cl1": -0.03, "Cl2": -0.04}, "list_of_orders": [{"order": "spins opposed in 2/3 of the Co–Cu pairs at 4.03 Å and 2/3 of the Co–Co pairs at 5.85 Å", "energy_meV_per_magnetic_atom": -22}, {"order": "spins opposed in 2/3 of the Co–Cu pairs at 4.03 Å and 1/3 of the Co–Co pairs at 5.85 Å", "energy_meV_per_magnetic_atom": -22}, {"order": "spins opposed in 1/3 of the Co–Cu pairs at 4.03 Å and 1/3 of the Co–Co pairs at 5.85 Å", "energy_meV_per_magnetic_atom": -21}, {"order": "the ground state's order (spins opposed in all of the Co–Cu pairs at 4.03 Å and none of the Co–Co pairs at 5.85 Å)", "energy_meV_per_magnetic_atom": -21}, {"order": "parallel spins", "energy_meV_per_magnetic_atom": 0}]}, "structure": {"cell": {"a": 6.028, "b": 6.101, "c": 8.591, "alpha": 92.84, "beta": 92.54, "gamma": 116.69}, "sites": [["Ba", "1a", 0, 0, 0], ["Cu", "1b", 0, 0, 0.5], ["Co", "2i", 0.3437, 0.679, 0.2702], ["Cl", "2i", 0.0179, 0.308, 0.6746], ["Cl", "2i", 0.3, 0.9699, 0.6589], ["Cl", "2i", 0.3242, 0.3131, 0.3168], ["Cl", "2i", 0.3292, 0.6823, 0.0067]], "relaxed_in": "r²SCAN+U+rVV10 (U = 2.3 eV on Co)", "starting_structure": "a calculated one from the Alexandria database"}, "ground_state": {"method": "r²SCAN+U+rVV10", "program": "dft", "energy_above_hull_meV_per_atom": 71}, "notes_on_the_results": {"notes": ["By their coarse meshes of k-points, the list's energies can be several meV off.", "The crystal's relaxation began in space group P-3 with 12 atoms in the primitive cell, and didn't keep that symmetry.", "The magnetic order is undecided, since the lowest states are too close to rank with confidence. One of them has opposed spins and no net moment, and the values are for another. Spins are opposed in all of the Co–Cu pairs at 3.92 Å and in all at 3.96 Å.", "This is the lowest state found from 15 collinear starts. The list's distances and energies, per Cu or Co atom, are from rougher runs with fewer k-points, on the structure to which parallel spins first relaxed. With the two compared states relaxed and with the full k-points, this state lies 18.4 meV per Cu or Co atom below parallel spins. The order that is lowest in the list ends 0.5 meV per Cu or Co atom above this one. The gap depends on the order: in r²SCAN+U+rVV10 and on the same k-points, another state, with opposed spins and no net moment, has a gap that is 0.12 eV wider. The list leaves out further states, from −20 up. In the list, the state at 0 is a metal.", "The starting structure's symmetry leaves electrons in a partly filled degenerate level, which this order's lower symmetry splits. Parallel spins weren't found with the same distortion, so the small difference between the two may hold more than a coupling of the spins.", "The electrons with a U may settle in several states, and this is the lowest that a search found in this cell.", "The crystal has moments on Cu, which has no U, and in our tests on such compounds the gap in r²SCAN+U+rVV10 was typically a third of HSE06's."]}}